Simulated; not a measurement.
{"formula": "AgI", "space_group": "P6_3mc", "property": "Bader charges", "method": {"name": "r²SCAN+rVV10, with Bader's analysis of the density", "program": "our DFT code", "known_error": "In our tests on over 100 crystals, our DFT code's and VASP's mean charges of an element differed by 0.01 e in the median, and by about 0.3 e at most, in perchlorates, where our DFT code's match a calculation with all the electrons."}, "notes": ["A Bader charge is not an oxidation state: in a salt it's usually smaller, and in an alloy it also counts how the atoms share the space.", "Our own script averages the atoms' charges, and gives any maximum of the density on a bond between two like atoms of a non-metal or metalloid to those atoms.", "The values leave out spin–orbit coupling.", "The remaining notes are on the crystal's structure and ground state.", "A real form can lie above another if it is made at high pressure or temperature. DFT can also misrank two forms, as r²SCAN puts rutile above anatase, and hcp Co above bcc.", "r²SCAN+rVV10 puts Cu's and Ag's filled d levels too high, so such a compound's gap is typically 1 to 2 eV too narrow, and can close.", "With spin–orbit coupling a gap in r²SCAN+rVV10 is usually too narrow, so it needn't be nearer the real one than the gap without."], "structure": {"cell": {"a": 4.605, "c": 7.539}, "sites": [["Ag", "2b", "1/3", "2/3", 0], ["I", "2b", "1/3", "2/3", 0.3742]], "relaxed_in": "r²SCAN+rVV10", "starting_structure": "a measured one from the Crystallography Open Database"}, "values": {"mean_charges_e": {"Ag": 0.34, "I": -0.34}, "mean_basin_volumes_Å3": {"Ag": 25.2, "I": 43.3}}, "ground_state": {"method": "r²SCAN+rVV10", "program": "our DFT code", "energy_above_hull_meV_per_atom": 22, "magnetic_order": "none"}, "notes_on_the_results": {"notes": ["The remaining notes are on the crystal's structure and ground state.", "The crystal lies 22 meV per atom above another structure of this formula, one from the Materials Project in space group P6_3mc too but with its atoms arranged differently."]}, "run_times": {"this_property": ["Our DFT code, r²SCAN+rVV10 single point with Bader charges (4 atoms, 320 k-points): 13 s on 4 vCPUs (AMD EPYC)."]}}